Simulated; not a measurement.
{"material": "amorphous Ta₀.₈Si₀.₂O₂.₄ on GaN", "family": "amorphous insulators on GaN and silicon carbide", "design": {"channel": "GaN", "host": "Ta", "guest": "Si", "share": 0.2, "nitrogen": 0}, "what": "one cell of amorphous Ta₀.₈Si₀.₂O₂.₄", "formula": "Ta24O72Si6", "method": "Quenched from the melt with the learned potential PET-MAD, which also gave the vibrations, and relaxed with its cell in r²SCAN (our DFT code). The gap with vibrations is from one snapshot, so its difference from the gap at rest is noisy. A gap is at Γ. It passes over one filled level for every 20 anions, and up to as many empty ones that are spread over fewer than ten atoms. The optical permittivity is from r²SCAN in VASP.", "check_against_measurements": {"summary": "Barriers for holes were compared with 18 photoemission values from three groups, mostly of simple oxides on GaN. A change of insulator within one group's values was 0.63 eV off, against 1.03 eV for predicting no change, but among the metal oxides alone it was hardly better than predicting no change. Barriers for electrons failed the same check (1.6 eV off, no better than no change), and oxynitrides, the interface's own dipole and the other properties are unchecked.", "properties": {"barrier for holes": {"bar": "missed, with an error in a change of 0.63 eV, where 0.5 was allowed and predicting no change gives 1.03", "least_change_taken_as_resolved": "0.65 eV"}}, "failed": {"barrier for electrons": "an error in a change of 1.63 eV, against a bar of 0.50 and 1.60 for predicting no change"}}, "known_limit": "Against 12 measured cases on GaN and SiC, ten of this method's conduction edges were within about 0.8 eV, as often high as low. MgO's was about 3 eV too low, and that of an oxide of Al and Ti 1.5 eV too high. So a change in the barrier for electrons between insulators was no better than predicting none.", "caveats": ["By our own rule, a cell is partly crystallised if its cations' strongest Bragg peak is over half a perfect crystal's. Glassy ones have 0.15 to 0.4 of it, and some lie between.", "The hybrid's gaps of these glasses can miss those of real films by about 2 eV either way. Silica's is 9.9 eV against a measured 8.9 (Afanas'ev and Stesmans, 2000), and MgO's barriers on GaN are 2.3 eV for holes and 0.1 for electrons, against a measured 1.2 and 2.8 (Supardan and colleagues, 2019)."], "quench_ps": 13.8, "partly_crystallised": false, "density_g_cm3": 5.712, "optical_permittivity_zz": 3.398, "gap_ev": {"r2scan": 4.053, "hse06": 5.099, "dielectric_dependent_pbe0": 6.273, "dielectric_dependent_pbe0_with_vibrations": 5.81}, "cations": {"Si": {"anions_around": 4.0, "median_bond_angstrom": 1.628}, "Ta": {"anions_around": 5.5, "median_bond_angstrom": 1.942}}, "largest_force_left_ev_angstrom": 0.051, "structure_from_learned_potential": {"lattice_angstrom": [[11.842, 0.0, 0.0], [0.0, 11.842, 0.0], [0.0, 0.0, 11.842]], "sites_fractional": [["Si", 0.917, 0.668, 0.369], ["O", 0.0062, 0.7712, 0.3501], ["Ta", 0.51, 0.62, 0.3665], ["O", 0.5434, 0.3271, 0.7328], ["Ta", 0.2248, 0.2557, 0.2659], ["O", 0.9598, 0.5496, 0.3135], ["O", 0.6562, 0.9235, 0.1106], ["Ta", 0.0167, 0.8746, 0.2246], ["O", 0.5265, 0.5866, 0.7628], ["O", 0.69, 0.1867, 0.4945], ["O", 0.3521, 0.2121, 0.7876], ["Ta", 0.7492, 0.9728, 0.728], ["O", 0.4813, 0.8439, 0.8834], ["O", 0.3255, 0.6931, 0.9291], ["O", 0.8797, 0.6366, 0.5007], ["Ta", 0.1064, 0.9227, 0.9285], ["Ta", 0.6428, 0.0523, 0.0213], ["Ta", 0.7251, 0.247, 0.2035], ["Si", 0.3626, 0.7178, 0.5718], ["Si", 0.3701, 0.8228, 0.9571], ["O", 0.2973, 0.0559, 0.5968], ["O", 0.2803, 0.6063, 0.5609], ["O", 0.4366, 0.4808, 0.4588], ["O", 0.4027, 0.7537, 0.6976], ["O", 0.6952, 0.9921, 0.5797], ["O", 0.8598, 0.8956, 0.2114], ["O", 0.4039, 0.2441, 0.2613], ["O", 0.0515, 0.0354, 0.8306], ["O", 0.6703, 0.9234, 0.3522], ["Si", 0.0039, 0.6803, 0.9999], ["O", 0.5779, 0.1386, 0.1708], ["O", 0.6534, 0.8379, 0.7063], ["Ta", 0.6523, 0.2219, 0.6397], ["Ta", 0.4722, 0.2629, 0.8862], ["O", 0.8922, 0.0072, 0.4579], ["O", 0.1452, 0.9688, 0.4614], ["O", 0.5177, 0.1304, 0.6575], ["Ta", 0.4198, 0.1087, 0.1512], ["Ta", 0.7166, 0.8195, 0.2297], ["O", 0.095, 0.3421, 0.2403], ["Ta", 0.7432, 0.0389, 0.4304], ["O", 0.2806, 0.3326, 0.5988], ["O", 0.0259, 0.0254, 0.285], ["Ta", 0.6315, 0.4686, 0.7646], ["O", 0.5095, 0.4194, 0.9113], ["O", 0.5945, 0.1731, 0.901], ["O", 0.2939, 0.3832, 0.3537], ["O", 0.4532, 0.2523, 0.495], ["O", 0.8613, 0.4127, 0.4679], ["Ta", 0.5454, 0.7488, 0.7732], ["O", 0.1362, 0.916, 0.6748], ["O", 0.4687, 0.0393, 0.0177], ["O", 0.6208, 0.3114, 0.3243], ["O", 0.8527, 0.3407, 0.2378], ["O", 0.2573, 0.152, 0.1462], ["Ta", 0.3717, 0.1916, 0.6277], ["O", 0.7239, 0.5773, 0.6768], ["O", 0.7444, 0.7143, 0.1062], ["O", 0.636, 0.3551, 0.11], ["Ta", 0.2539, 0.5965, 0.0334], ["Ta", 0.036, 0.0886, 0.4319], ["O", 0.1872, 0.8703, 0.2406], ["O", 0.2972, 0.8323, 0.532], ["O", 0.0432, 0.78, 0.9065], ["O", 0.5846, 0.7199, 0.2731], ["O", 0.6522, 0.5543, 0.4328], ["O", 0.7993, 0.7136, 0.3199], ["O", 0.4833, 0.6956, 0.5089], ["Ta", 0.2583, 0.4544, 0.4988], ["O", 0.9033, 0.9409, 0.7079], ["Ta", 0.7271, 0.6191, 0.9853], ["Si", 0.2218, 0.9398, 0.5667], ["O", 0.3724, 0.7098, 0.3306], ["Ta", 0.5061, 0.4372, 0.0841], ["O", 0.7585, 0.153, 0.0705], ["Ta", 0.9679, 0.3876, 0.3456], ["O", 0.5808, 0.5699, 0.0507], ["O", 0.3369, 0.4693, 0.0674], ["O", 0.754, 0.1405, 0.7266], ["Ta", 0.7692, 0.5248, 0.532], ["O", 0.3971, 0.9778, 0.2453], ["O", 0.7093, 0.9827, 0.8843], ["Ta", 0.475, 0.3469, 0.3666], ["O", 0.6689, 0.7139, 0.8824], ["O", 0.4877, 0.4864, 0.2502], ["O", 0.4029, 0.8216, 0.0877], ["O", 0.7087, 0.3797, 0.6325], ["O", 0.1016, 0.5814, 0.9907], ["O", 0.7701, 0.131, 0.3012], ["O", 0.252, 0.6813, 0.156], ["Si", 0.0286, 0.0031, 0.6964], ["O", 0.8889, 0.6213, 0.9622], ["O", 0.4298, 0.2686, 0.0398], ["Ta", 0.3324, 0.8264, 0.2314], ["O", 0.0319, 0.1007, 0.6046], ["O", 0.7238, 0.4757, 0.8893], ["O", 0.0089, 0.743, 0.1189], ["O", 0.1872, 0.1691, 0.3842], ["O", 0.0603, 0.9565, 0.067], ["O", 0.2651, 0.9077, 0.9306], ["O", 0.1098, 0.4439, 0.4589], ["O", 0.9818, 0.2372, 0.4115]]}, "structure_after_r2scan": {"lattice_angstrom": [[11.893, -0.207, 0.112], [-0.207, 11.506, -0.069], [0.112, -0.069, 12.037]], "sites_fractional": [["Si", 0.9134, 0.6714, 0.3641], ["O", 0.0011, 0.7812, 0.3457], ["Ta", 0.5087, 0.6243, 0.3667], ["O", 0.5412, 0.3125, 0.7347], ["Ta", 0.2267, 0.2503, 0.2717], ["O", 0.9679, 0.5528, 0.3162], ["O", 0.6589, 0.9255, 0.111], ["Ta", 0.0193, 0.8795, 0.2192], ["O", 0.5246, 0.5814, 0.7549], ["O", 0.6914, 0.1973, 0.4803], ["O", 0.3487, 0.2075, 0.7933], ["Ta", 0.7483, 0.9851, 0.7325], ["O", 0.485, 0.8366, 0.8873], ["O", 0.321, 0.6848, 0.9324], ["O", 0.87, 0.646, 0.4927], ["Ta", 0.1138, 0.9254, 0.9278], ["Ta", 0.6442, 0.0555, 0.0226], ["Ta", 0.7274, 0.2518, 0.2034], ["Si", 0.3664, 0.7255, 0.5738], ["Si", 0.3708, 0.8181, 0.9592], ["O", 0.2854, 0.0634, 0.5987], ["O", 0.2827, 0.6094, 0.5653], ["O", 0.4342, 0.4861, 0.4587], ["O", 0.4083, 0.7578, 0.6977], ["O", 0.6906, 0.02, 0.5849], ["O", 0.8631, 0.9013, 0.2058], ["O", 0.4056, 0.2323, 0.2751], ["O", 0.0571, 0.0385, 0.8322], ["O", 0.6731, 0.9181, 0.3549], ["Si", 0.0048, 0.6745, 0.9996], ["O", 0.5801, 0.1407, 0.1693], ["O", 0.651, 0.8477, 0.7005], ["Ta", 0.6431, 0.2051, 0.6266], ["Ta", 0.4708, 0.2558, 0.8917], ["O", 0.8884, 0.0055, 0.4588], ["O", 0.1378, 0.9604, 0.4652], ["O", 0.5061, 0.114, 0.6538], ["Ta", 0.4218, 0.1038, 0.1546], ["Ta", 0.7203, 0.8199, 0.224], ["O", 0.1003, 0.3376, 0.2461], ["Ta", 0.7435, 0.0434, 0.4275], ["O", 0.2818, 0.3363, 0.6008], ["O", 0.0312, 0.0302, 0.2881], ["Ta", 0.6296, 0.463, 0.7576], ["O", 0.5074, 0.4152, 0.912], ["O", 0.5956, 0.1724, 0.9053], ["O", 0.2986, 0.3815, 0.3561], ["O", 0.4663, 0.26, 0.507], ["O", 0.8614, 0.415, 0.4663], ["Ta", 0.5487, 0.7481, 0.7716], ["O", 0.1293, 0.9119, 0.6762], ["O", 0.4697, 0.0333, 0.0213], ["O", 0.6216, 0.3143, 0.3208], ["O", 0.8594, 0.3418, 0.2406], ["O", 0.2618, 0.1443, 0.152], ["Ta", 0.3704, 0.196, 0.6356], ["O", 0.7251, 0.5776, 0.6725], ["O", 0.7435, 0.7186, 0.0961], ["O", 0.6414, 0.3638, 0.1119], ["Ta", 0.2484, 0.5844, 0.0352], ["Ta", 0.0354, 0.0863, 0.4382], ["O", 0.1885, 0.8706, 0.2371], ["O", 0.2983, 0.8383, 0.5381], ["O", 0.0505, 0.7766, 0.9085], ["O", 0.5826, 0.7215, 0.2671], ["O", 0.6468, 0.5552, 0.4316], ["O", 0.7994, 0.706, 0.3048], ["O", 0.4832, 0.7103, 0.5029], ["Ta", 0.2598, 0.4563, 0.4995], ["O", 0.8996, 0.9475, 0.7126], ["Ta", 0.7262, 0.6198, 0.976], ["Si", 0.2143, 0.9401, 0.5688], ["O", 0.3671, 0.7003, 0.3295], ["Ta", 0.5077, 0.4365, 0.0873], ["O", 0.7616, 0.1607, 0.0687], ["Ta", 0.9736, 0.3884, 0.3494], ["O", 0.5776, 0.5748, 0.0432], ["O", 0.338, 0.4636, 0.0723], ["O", 0.7471, 0.155, 0.732], ["Ta", 0.7627, 0.5238, 0.527], ["O", 0.4023, 0.9716, 0.2487], ["O", 0.7125, 0.9851, 0.8858], ["Ta", 0.4778, 0.3454, 0.3712], ["O", 0.6759, 0.7165, 0.8723], ["O", 0.4898, 0.4832, 0.251], ["O", 0.4003, 0.8179, 0.0881], ["O", 0.694, 0.3768, 0.621], ["O", 0.0961, 0.57, 0.9931], ["O", 0.7692, 0.129, 0.2954], ["O", 0.2454, 0.6741, 0.1551], ["Si", 0.0287, 0.0053, 0.7016], ["O", 0.888, 0.6183, 0.9581], ["O", 0.4349, 0.2658, 0.0474], ["Ta", 0.3295, 0.8179, 0.2309], ["O", 0.0342, 0.1025, 0.6085], ["O", 0.72, 0.4729, 0.8799], ["O", 0.0073, 0.7401, 0.1172], ["O", 0.1878, 0.168, 0.3928], ["O", 0.0674, 0.9605, 0.0648], ["O", 0.2715, 0.9067, 0.9295], ["O", 0.1126, 0.444, 0.4576], ["O", 0.9814, 0.237, 0.4184]]}, "run_times": ["r²SCAN and HSE06 on the channel's crystal in our DFT code (4 atoms): 11 s on 16 vCPUs (Intel Xeon).", "melt, quench and vibrations of the glass with PET-MAD, 6 runs (102 atoms): 1,055 to 2,287 s each on 4 vCPUs (AMD EPYC, Intel Xeon).", "r²SCAN relaxation of the glass in our DFT code, 6 runs (102 atoms): 179 to 364 s each on 16 vCPUs (AMD EPYC, Intel Xeon).", "levels of the glass in our DFT code, once with HSE06 and twice with dielectric-dependent PBE0, 6 runs (102 atoms): 189 to 661 s each on 16 vCPUs (AMD EPYC, Intel Xeon).", "melt and quench of the insulator on the channel with PET-MAD, 10 runs (279 atoms): 1,370 to 1,750 s each on 16 vCPUs (AMD EPYC).", "r²SCAN relaxation of the stack in our DFT code, 10 runs (369 atoms): 388 to 799 s each on 16 vCPUs (AMD EPYC, Intel Xeon)."]}